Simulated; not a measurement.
{"series": "cyclo[C(CH3)(SiI2)CHCHCHCH]*, on the clean faces of conductors", "what_changes": "the face", "about": "These values are gathered from the members' own records, and the series may have further members that aren't given here. A pair of members is compared in the methods that have both. The methods disagree on it if two put it in opposite orders, each by more than any stated margin, and it's otherwise too close to tell if one is within that margin. Signs are counted likewise. A percentage is null where the mean size is within the margin. Agreement between methods doesn't show that they're right.", "quantities": [{"quantity": "the energy of 6 CH4(g) + SiH4(g) + 2 HI(g) → cyclo[C(CH3)(SiI2)CHCHCHCH]* + 11.5 H2(g), in eV", "methods_and_checks": ["Plane-wave PAW DFT. rev-vdW-DF2 made the structures and vibrations, from starts that learned potentials proposed, and r²SCAN+rVV10, optB88-vdW and RPBE are single points on those structures. optB88-vdW is close kin to rev-vdW-DF2, so their agreement shows little, and RPBE has no dispersion, so it binds large fragments too weakly. A star marks what is adsorbed. Each fragment is alone in its cell on a clean face, where a film that grows is crowded and rough. Energies are electronic, with no zero-point energy unless they say so. Against 9 binding energies of H, O and small molecules on Ru, Rh and Ir, derived from measurements, the mean absolute error was 0.33 eV (29% of the mean size) in rev-vdW-DF2, 0.49 (43%) in r²SCAN+rVV10, 0.33 (29%) in optB88-vdW and 0.29 (25%) in RPBE. In rev-vdW-DF2, all of them were too strong. RPBE's error is mostly that of NH₃ and two alkanes, which it binds too weakly or not at all. In rev-vdW-DF2, 7 differences between them of over 0.2 eV (0.61 on average) were 25% off, and 100% had the right sign. So rev-vdW-DF2 missed our pass mark (0.2 eV and 25%, with differences under 50% off and 85% right in sign). Trends between faces are barely tested. No measured case had a halogen, a precursor or a large ligand, or was on Mo or a compound."], "members": [{"member": "PtSi(011)", "rev-vdW-DF2": 2.36, "r²SCAN+rVV10": 2.81, "optB88-vdW": 2.31, "RPBE": 5.49}, {"member": "ScSi(010)", "note": "It has a pose 0.57 eV lower in rev-vdW-DF2 that counts as broken, though its Si–I distance is only 3.36 Å, so its energy depends on where a bond is taken to end. In DFT 3 of its 5 starts didn't stay whole, and the lowest of those became (MeCp)* + 2 I* + Si*, so this minimum may be a high and short-lived one, whose energy is no guide to how strongly the face binds it.", "rev-vdW-DF2": 3.0, "r²SCAN+rVV10": 3.84, "optB88-vdW": 2.72, "RPBE": 5.45}, {"member": "ZrSi₂(021)", "note": "In DFT 1 of its 5 starts didn't stay whole, and the lowest of those became cyclo[C(CH3)(SiI)CHCHCHCH]* + I*, so this minimum may be a high and short-lived one, whose energy is no guide to how strongly the face binds it.", "rev-vdW-DF2": 3.53, "r²SCAN+rVV10": 4.33, "optB88-vdW": 3.51, "RPBE": 6.78}], "agreement": {"margin": 0.05, "all methods but RPBE": {"on_each_member's_sign": {"agree": 3, "disagree": 0}, "on_each_pair's_order": {"agree": 3, "disagree": 0}}, "all methods": {"on_each_member's_sign": {"agree": 3, "disagree": 0}, "on_each_pair's_order": {"agree": 2, "disagree": 0, "too_close_to_tell": 1}}, "r²SCAN+rVV10 against rev-vdW-DF2": {"on_each_member's_sign": {"agree": 3, "disagree": 0}, "on_each_pair's_order": {"agree": 3, "disagree": 0}, "mean_difference": 0.697, "mean_absolute_difference_as_percent_of_the_mean_size": 23.5, "mean_absolute_difference_in_changes_between_members_as_percent_of_their_mean_size": 33.3}, "optB88-vdW against rev-vdW-DF2": {"on_each_member's_sign": {"agree": 3, "disagree": 0}, "on_each_pair's_order": {"agree": 3, "disagree": 0}, "mean_difference": -0.117, "mean_absolute_difference_as_percent_of_the_mean_size": 3.9, "mean_absolute_difference_in_changes_between_members_as_percent_of_their_mean_size": 22.2}, "RPBE against rev-vdW-DF2": {"on_each_member's_sign": {"agree": 3, "disagree": 0}, "on_each_pair's_order": {"agree": 2, "disagree": 0, "too_close_to_tell": 1}, "mean_difference": 2.94, "mean_absolute_difference_as_percent_of_the_mean_size": 99.3, "mean_absolute_difference_in_changes_between_members_as_percent_of_their_mean_size": 68.4}}}]}